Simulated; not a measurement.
{"formula": "Na3PuO4(O2)", "space_group": "P2_1/c", "property": "magnetic ordering temperature, exchange couplings and magnons", "method": {"name": "r²SCAN fit to collinear orders' energies, with a classical Monte Carlo", "program": "The DFT code and UppASD 6.0.2", "known_error": "Our tests had too few crystals with such spins to give its error."}, "notes": ["These values belong to the calculated collinear order, which may well not be the real one, and another order would have others.", "The couplings are from the energies of collinear orders, with the relaxed crystal held. 17 runs were made, in cells of up to 40 atoms. The k-meshes have 18 to 36 points.", "The Curie–Weiss temperature is much rougher than an ordering temperature, and can have the wrong sign where couplings compete.", "With the same couplings, quantum spins S would have mean-field and Curie–Weiss temperatures (S + 1)/S times as large as these classical ones.", "The remaining notes are on the crystal's structure and ground state.", "A partly filled 5f shell has several states in r²SCAN, and a calculation can end in one that is up to 0.1 eV per atom above the lowest, with another gap and another ranking of the magnetic orders.", "r²SCAN puts the filled 5f levels of plutonium too high and the empty ones too low, so the real gap may be much wider than r²SCAN's, as it was by 1.5 to 2 eV in our tests of three dioxides.", "With spin–orbit coupling a gap in r²SCAN is usually too narrow, so it needn't be nearer the real one than the gap without.", "r²SCAN can choose the wrong magnetic order, or give one to a crystal that really has none."], "caution": "Some of these results are doubtful; see the notes after them.", "structure": {"cell": {"a": 5.305, "b": 6.056, "c": 9.929, "beta": 122.09}, "sites": [["Na", "2a", 0, 0, 0], ["Na", "4e", 0.2468, 0.051, 0.7669], ["Pu", "2d", 0.5, 0, 0.5], ["O", "4e", 0.102, 0.5924, 0.0196], ["O", "4e", 0.2367, 0.0478, 0.2765], ["O", "4e", 0.4555, 0.2032, 0.0326]], "relaxed_in": "r²SCAN", "starting_structure": "a calculated one from the Alexandria database"}, "values": {"neel_temperature_K": null}, "ground_state": {"method": "r²SCAN", "program": "dft", "energy_above_hull_meV_per_atom": 62, "magnetic_order": "antiferromagnetic"}, "notes_on_the_results": {"notes": ["Because of the f moments of Pu, none of the figures below is given as a value.", "They are fitted to E = −Σ J e·e over pairs of unit vectors, so a positive J favours parallel spins. There are 6 couplings, out to 8.4 Å, which take in those of longer bonds. The fit has no separate term for one bond within that reach, at 8.05 Å, so its coupling is either missing or taken in by others. The fit misses the energies by 0.00 meV per spin, where those energies span 1.5 meV per spin. The spins are Pu 1.0 μB, by the orders' net moments. Spin–orbit coupling is left out, and the functional describes the f moments of Pu badly, so what follows may be far from the truth.", "The chief couplings in meV, each with the first atom's number of such neighbours and how their spins lie: Pu–Pu −0.57 (2 at 5.30 Å, opposed), −0.01 (4 at 5.82 Å, half opposed), 0.00 (4 at 5.82 Å, half opposed), −0.15 (2 at 6.06 Å, opposed), −0.01 (2 at 8.05 Å, parallel), 0.00 (2 at 8.41 Å, parallel).", "All of one atom's couplings add up to: Pu +1.42 meV. In such a sum each counts as positive where it favours this order. In the model, parallel spins lie 1.4 meV per spin above this order, with the structure held.", "Cooled in UppASD, the model ends in a spiral or canted state, under 0.01 meV per spin below this order. That gain is 0.6% of the cooled state's energy. In that state the Pu–Pu pairs at 5.82 Å that are opposed in this order have a mean cosine of 0.00, and the Pu–Pu pairs at 5.82 Å that are parallel in this order have a mean cosine of 0.00.", "In a classical Monte Carlo (UppASD) the cooled state orders at 1.8 K, against 5.5 K in mean field. That state isn't the collinear order that was calculated. In two directions or three the order has next to no stiffness against a slow twist, since its couplings are weak there, or cancel. The Monte Carlo's figure then rests on what little holds the order together, and on the shape of the sample that was simulated, so it isn't given as a value. Whether and where the real crystal orders would also depend on quantum fluctuations and on the anisotropy, which is left out. The Curie–Weiss temperature is −5.7 K for these classical spins.", "The remaining notes are on the crystal's structure and ground state.", "The ground state's moments on plutonium are the spins alone, without the orbital moments that spin–orbit coupling brings. The real moments on plutonium, and their order, may be quite different, or they may vanish.", "The ground state's band edges weren't searched for again with spin–orbit coupling, so its gap with that may be too wide."]}, "run_times": {"this_property": ["r²SCAN single point, 16 runs (spin-polarised): from 19 s to 1.7 min (both of those: 40 atoms, 18 k-points) on 16 vCPUs, summing to 13 min.", "r²SCAN single point (20 atoms, 36 k-points, spin-polarised): 54 s on 4 vCPUs (Intel Xeon).", "UppASD, classical Heisenberg Monte Carlo temperature scan with the model's ground state (4 spins and 32 couplings per cell, supercells of some thousands of spins): 30 s on 16 vCPUs (AMD EPYC).", "Together these used 3.6 vCPU-hours."]}}